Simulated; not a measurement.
{"formula": "Ba3Si2As4", "space_group": "C2/c", "property": "Seebeck coefficient against doping and temperature", "of": {"carriers": "holes"}, "method": {"name": "Boltzmann equation at a constant relaxation time, on r²SCAN's bands with spin–orbit coupling and without rVV10", "program": "The DFT code and BoltzTraP2 26.3.1", "known_error": "In our only tests with gaps over 1 eV in r²SCAN, on three oxides and TiCoSb, whose gaps reach 2.2 eV, it fell short of all 14 measured coefficients, typically by a third. Our checks add no k-points between the lines that a note describes, so a value can occasionally be off by several times what they show, above all where many bands cross near an edge, as in a supercell."}, "notes": ["Each mass is that of one parabolic band with as many holes and the same conductivity or Seebeck coefficient. Those are of the holes alone, and count the undoped crystal's own among them.", "The values without an axis are for grains of all orientations side by side. In so low a symmetry the axes are the conductivity's principal ones, which are found anew at each doping and temperature.", "While one sign of carrier conducts, the coefficient depends on how the relaxation time changes with energy, and not on its length. The second set of values has scattering in proportion to the density of states, which in doped crystals missed measurements by more, nearly always falling short, and sometimes had the wrong sign.", "The highest power factor is sought among the dopings of 10¹⁷ to 10²¹ per cm³ that give the coefficient the carriers' own sign, and leave the Fermi level within 0.5 eV of the gap.", "Doping only moves the Fermi level in the static crystal's bands, which is crude at 10²¹ per cm³. Phonon drag and polarons are left out, and whether the crystal can be so doped or so heated isn't calculated."], "caution": "Some of these results are doubtful; see the notes after them.", "values": {"net_doping_per_cm3": [1e+18, 1e+19, 1e+20, 1e+21], "seebeck_coefficient_microvolt_per_K": {"300 K": [652, 454, 260, 87], "600 K": [726, 528, 330, 139], "900 K": [117, 552, 368, 173]}, "seebeck_coefficient_with_scattering_by_density_of_states_microvolt_per_K": {"300 K": [590, 393, 204, 56], "600 K": [674, 483, 287, 105], "900 K": [-526, 398, 331, 141]}, "seebeck_coefficient_by_axis_microvolt_per_K": {"best conducting": {"300 K": [641, 443, 248, 77], "600 K": [713, 515, 320, 159], "900 K": [46, 579, 385, 190]}, "second": {"300 K": [640, 442, 292, 105], "600 K": [749, 550, 350, 120], "900 K": [-143, 537, 355, 158]}, "third": {"300 K": [682, 484, 247, 75], "600 K": [714, 517, 319, 131], "900 K": [518, 529, 359, 165]}}, "conductivity_over_relaxation_time_1e18_per_ohm_m_s": {"300 K": [0.016, 0.16, 1.5, 13], "600 K": [0.012, 0.12, 1.2, 10], "900 K": [0.019, 0.097, 0.95, 8.4]}, "conductivity_over_relaxation_time_by_axis_1e18_per_ohm_m_s": {"best conducting": {"300 K": [0.022, 0.22, 2.1, 15], "600 K": [0.015, 0.15, 1.4, 13], "900 K": [0.022, 0.12, 1.2, 11]}, "second": {"300 K": [0.013, 0.13, 1.3, 14], "600 K": [0.013, 0.13, 1.3, 11], "900 K": [0.019, 0.1, 1.0, 8.4]}, "third": {"300 K": [0.013, 0.13, 1.3, 9.0], "600 K": [0.0091, 0.091, 0.89, 7.2], "900 K": [0.016, 0.07, 0.67, 5.8]}}, "undoped_seebeck_coefficient_microvolt_per_K": {"600 K": -606, "900 K": -456}, "undoped_seebeck_coefficient_with_scattering_by_density_of_states_microvolt_per_K": {"600 K": -853, "900 K": -572}, "undoped_seebeck_coefficient_by_axis_microvolt_per_K": {"best conducting": {"600 K": -764, "900 K": -552}, "second": {"600 K": -636, "900 K": -489}, "third": {"600 K": 47, "900 K": -95}}, "undoped_conductivity_over_relaxation_time_1e18_per_ohm_m_s": {"600 K": 0.00054, "900 K": 0.026}, "undoped_conductivity_over_relaxation_time_by_axis_1e18_per_ohm_m_s": {"best conducting": {"600 K": 0.00073, "900 K": 0.034}, "second": {"600 K": 0.00067, "900 K": 0.032}, "third": {"600 K": 0.00021, "900 K": 0.012}}, "undoped_carriers_of_each_sign_per_cm3": {"600 K": 7400000000000000.0, "900 K": 4.1e+17}, "fermi_level_below_the_valence_band_top_eV": {"300 K": [-0.13, -0.07, -0.01, 0.09], "600 K": [-0.32, -0.2, -0.08, 0.06], "900 K": [-0.53, -0.36, -0.18, 0.02]}, "conductivity_mass_in_electron_masses": {"300 K": [1.8, 1.8, 1.8, 2.2], "600 K": [2.3, 2.3, 2.4, 2.7], "900 K": [2.9, 2.9, 3.0, 3.3]}, "seebeck_mass_in_electron_masses": {"300 K": [3.4, 3.4, 3.4, 3.1], "600 K": [3.0, 3.0, 3.0, 2.7], "900 K": [2.7, 2.7, 2.7, 2.5]}, "highest_power_factor_over_relaxation_time_1e10_W_per_m_K2_s": {"300 K": 13, "600 K": 21, "900 K": 25}, "doping_at_that_power_factor_per_cm3": {"300 K": 4e+20, "600 K": 6e+20, "900 K": 9e+20}, "seebeck_coefficient_at_that_power_factor_microvolt_per_K": {"300 K": 161, "600 K": 182, "900 K": 186}, "gap_of_these_bands_eV": 1.01}, "structure": {"cell": {"a": 9.566, "b": 17.481, "c": 7.718, "beta": 122.58}, "sites": [["Ba", "4e", 0, 0.0565, 0.25], ["Ba", "4e", 0, 0.5659, 0.25], ["Ba", "4e", 0, 0.8097, 0.25], ["Si", "8f", 0.148, 0.3186, 0.3435], ["As", "8f", 0.2394, 0.4276, 0.2545], ["As", "8f", 0.2455, 0.198, 0.2945]], "relaxed_in": "r²SCAN+rVV10", "starting_structure": "a measured one from the Crystallography Open Database"}, "ground_state": {"method": "r²SCAN+rVV10", "program": "dft", "energy_above_hull_meV_per_atom": 0, "magnetic_order": "none"}, "notes_on_the_results": {"notes": ["The undoped crystal's own electrons and holes change the coefficient by 10 μV/K or more up to 10¹⁹ per cm³ at 900 K, and the second set's often at heavier doping and lower temperature too. Those values hang on the gap, and on giving electrons and holes the same relaxation time. r²SCAN usually makes a gap too narrow. HSE06 gives these bands a gap of 1.32 eV.", "The bands have a gap of 1.01 eV, against a gap of 1.02 eV without spin–orbit coupling.", "Within 0.3 eV of their top, the valence bands have maxima at a point near k = (0.35, 0.02, −0.45) (2 valleys), at Γ (one valley, 0.06 eV lower), at a point near k = (0.23, 0, 0.33) (2 valleys, 0.14 eV lower), at a point near k = (0.2, 0, −0.05) (2 valleys, 0.15 eV lower) and further off at other points. Here k is in the reciprocal axes of the conventional cell. Valleys with a barrier of under 15 meV between them count as one. Where two bands cross, the interpolation can make the crossing look like a valley.", "The sums count the calculated bands' states within 1.2 eV of the band edges, with BoltzTraP2's limit on the Fermi function's argument (fd._FD_XMAX) set to 60. For the second set, our script finds the mean squared velocity at each energy in bins of 0.005 meV, on up to eight randomly shifted k-meshes.", "BoltzTraP2 interpolated the bands from 652 k-points that symmetry leaves distinct, and misses further points near the edges by about 2 meV. The crystal's lattice planes lie up to 8.7 Å apart, so each k-point near a band edge was put on a line of 16 across the zone, at right angles to those planes. As a check, the sums were repeated with lines of half as many, and with a Fourier series that is smoother from one line to the next, each time with other random shifts. That changes the given tables of Seebeck coefficients and conductivities by 2% or less, with a coefficient's size taken as at least 86 μV/K and at most 500.", "The undoped values hang on the gap, and the coefficient above all on the assumption that electrons and holes have the same relaxation time. At 600 K they hold only for a perfect crystal, since a real one's defects can outnumber so few carriers. At 300 K so few carriers cross the gap that they aren't given.", "The remaining notes are on the crystal's structure and ground state.", "At its size, the gap in r²SCAN+rVV10 is typically 20 to 40% too narrow, by our tests, and can be under half the real one."]}, "run_times": {"this_property": ["r²SCAN single point (18 atoms, 3×3×3 k-mesh): 14 s on 4 vCPUs (AMD EPYC).", "r²SCAN single point (18 atoms, 80 k-points): 10 s on 16 vCPUs (AMD EPYC).", "r²SCAN single point with band energies, 4 runs (18 atoms, 3×3×3 k-mesh): from 8 s (bands at 15 k-points) to 19 s (bands at 71 k-points) on 16 vCPUs (AMD EPYC), summing to 46 s.", "r²SCAN+SOC single point with band energies (18 atoms, 3×3×3 k-mesh, bands at 27 k-points): 2.1 min on 4 vCPUs (Intel Xeon Platinum 8488C).", "r²SCAN+SOC single point with band energies, 4 runs (18 atoms, 3×3×3 k-mesh): from 2.2 min (bands at 98 k-points) to 8.9 min (bands at 164 k-points) on 16 vCPUs, summing to 20 min.", "BoltzTraP2, band interpolation and Boltzmann transport, 3 runs (18 atoms, 16 bands): from 11 s (508 irreducible k-points) to 20 s (652 irreducible k-points) on 4 vCPUs (AMD EPYC), summing to 50 s.", "BoltzTraP2, band interpolation and search for valleys (18 atoms, 16 bands, 253 irreducible k-points): 4 s on 4 vCPUs (AMD EPYC).", "Together these used 5.9 vCPU-hours."]}}